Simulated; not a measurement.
{"case": "P in place of Ge or Si at the interface of Si₀.₅Ge₀.₅ on Si(001)", "method": "The results below are calculated by density functional theory, and not measured. Each follows the name of its functional. The learned potential PET-MAD relaxed 226 starting structures. From its lowest and displacements of the best, r²SCAN in our DFT code (PAW, 500 eV, Gaussian smearing of 0.1 eV) relaxed 23 to 0.02 eV/Å on a shifted 3×3 k-mesh, and gave the listed sites' values on 7×7. The cell keeps the clean superlattice's size. HSE06, also in our DFT code, ran on the whole cell at r²SCAN's structures. Its value is its difference from r²SCAN on 3×3, added to r²SCAN's. Taking that on 2×2 instead moves the energies and shifts that are given by up to 0.01 eV. Band edges are the bulk crystal's in the same functional, placed in the cell by the potential at its atoms. For the lower density, only each region's lowest site, and any undistorted rival of a distorted one, were relaxed again by r²SCAN in a wider cell, with spin where they had it and values on 4×4. The meshes leave a change of under about 0.03 eV between the densities unresolved. A site has spin only where a moment is given. Nothing has spin–orbit coupling.", "check_against_measurements": "Eight partition energies, of B, P and As between Si or Ge and SiGe and of Be and Zn at junctions on GaAs and InP, were compared with values worked out from measured concentrations, after scaling to the measured alloy where that differed. r²SCAN had the preferred side right in all eight and missed them by 0.05 eV (root mean square), and HSE06 by 0.07 eV, against 0.12 eV for guessing no preference. Arsenic was tested only against Ge, and the values on Si are means over two ordered alloys, of which that with 25% Ge gave P no preference. No measurement tested the segregation energies to the interface itself, the shifts, the offsets, any interstitial, any other dopant or host, or any other sort of junction.", "numerical_checks": "In 13 cases at such junctions, r²SCAN single points in VASP came within 0.02 eV of our DFT code's for one segregation energy each and any shift, and a finer k-mesh moved those by up to 0.02 eV. A longer search found no lower site for that energy. In eight more, with Li, Na, Cu, Br, Tl, Pb, Sc and Cd, r²SCAN in VASP came within 0.03 eV.", "limits": "This is one ordered interface at 0 K, with one dopant atom in each cell. It has no steps, dislocations, vacancies, clusters or second phases, which can dominate a real sample, and nothing tests whether so much of the dopant would dissolve.", "interface": "Calculated figures here are r²SCAN's, unless another method is named. The cell is a coherent (001) superlattice of 27 Å of Si and 28 Å of Si₀.₅Ge₀.₅, in the diamond structure, at r²SCAN's lattice constant of Si (a = 5.444 Å). The Si₀.₅Ge₀.₅ is compressed by 1.9% in the plane. The Si₀.₅Ge₀.₅ is an ordered stand-in for the random alloy, in which every atom has two Ge and two Si neighbours. The atoms and the period were relaxed in r²SCAN from the ideal lattice's sites. No intermixed or stepped interface was tried, and there are no dislocations.", "definitions": "The segregation energy is that of the cell with P on the lowest site found at the interface, less that with it on the lowest found in one side's interior, both in place of Ge or Si. It is negative where the dopant prefers the interface, which reaches from about 3.6 Å under the boundary to 2.8 Å over it. The boundary is the height at which Si, below, meets Si₀.₅Ge₀.₅. The energies in sites count from that lowest site at the interface. Every cell is neutral and has one dopant, so in an interior too the dopants form a sheet. Its carriers can pass to the other side, 1 to 2 nm away, so that reference isn't a bulk crystal's at a set Fermi level. The shift is the rise that the dopant gives to the bands of Si₀.₅Ge₀.₅ against those of Si, from the electrostatic potential at each side's deep atoms, followed along its slope to the boundary. Only one of the cell's two interfaces is doped. An offset is the edge of Si₀.₅Ge₀.₅ less that of Si. P was also tried as an interstitial, with DFT only where the potential put that near the lowest. Sites that replace different atoms are compared at the chemical potentials that the crystals Si and SiGe set.", "warnings": ["The alloy is one ordered arrangement. In r²SCAN two such alloys on Si departed from a steady trend with Ge by about 0.1 eV in the conduction offset and 0.06 eV in donors' energies, so smaller values needn't have a random alloy's sign."], "dopant_density_in_1e14_per_cm2": 1.69, "segregation_energy_eV": {"from the interior of Si": {"r2SCAN": 0.0, "HSE06": 0.0}, "from the interior of Si₀.₅Ge₀.₅": {"r2SCAN": -0.13, "HSE06": -0.11}}, "band_offset_shift_eV": {"r2SCAN": null, "HSE06": null}, "lowest_site_at_the_interface": {"relaxed_in": "r2SCAN", "place": "the third atomic layer of Si", "sort": "in place of Si", "height_over_the_boundary_A": -3.4, "neighbours": "4 Si at 2.36 Å", "replaces_atom": 69}, "partition_energy_eV": {"inside Si₀.₅Ge₀.₅ less inside Si": {"r2SCAN": 0.13, "HSE06": 0.11}}, "band_offsets_eV": {"r2SCAN": {"clean": {"valence": 0.33, "conduction": 0.1}}, "HSE06": {"clean": {"valence": 0.38, "conduction": 0.08}}}, "at_a_lower_density_in_r2SCAN": {"dopant_density_in_1e14_per_cm2": 0.84, "segregation_energy_eV": {"from the interior of Si": 0.0, "from the interior of Si₀.₅Ge₀.₅": -0.09}, "band_offset_shift_eV": null, "neighbours_at_the_interface": "4 Si at 2.34 to 2.35 Å"}, "sites": [{"relaxed_in": "r2SCAN", "place": "the interior of Si", "sort": "in place of Si", "height_over_the_boundary_A": -14.3, "neighbours": "4 Si at 2.36 Å", "replaces_atom": 37, "counts_as_the_interface": false, "energy_eV": {"r2SCAN": 0.0, "HSE06": 0.0}}, {"relaxed_in": "r2SCAN", "place": "the sixth atomic layer of Si", "sort": "in place of Si", "height_over_the_boundary_A": -7.5, "neighbours": "4 Si at 2.36 Å", "replaces_atom": 57, "counts_as_the_interface": false, "energy_eV": {"r2SCAN": 0.0}}, {"relaxed_in": "r2SCAN", "place": "the third atomic layer of Si", "sort": "in place of Si", "height_over_the_boundary_A": -3.4, "neighbours": "4 Si at 2.36 Å", "replaces_atom": 69, "counts_as_the_interface": true, "energy_eV": {"r2SCAN": 0.0, "HSE06": 0.0}, "band_offset_shift_eV": {"r2SCAN": null, "HSE06": null}}, {"relaxed_in": "r2SCAN", "place": "the second atomic layer of Si", "sort": "in place of Si", "height_over_the_boundary_A": -2.1, "neighbours": "4 Si at 2.35 to 2.36 Å", "replaces_atom": 73, "counts_as_the_interface": true, "energy_eV": {"r2SCAN": 0.02, "HSE06": 0.02}, "band_offset_shift_eV": {"r2SCAN": null, "HSE06": null}}, {"relaxed_in": "r2SCAN", "place": "the first atomic layer of Si", "sort": "in place of Si", "height_over_the_boundary_A": -0.7, "neighbours": "3 Si at 2.35 Å and 1 Ge at 2.42 Å", "replaces_atom": 79, "counts_as_the_interface": true, "energy_eV": {"r2SCAN": 0.06}, "band_offset_shift_eV": {"r2SCAN": null}}, {"relaxed_in": "r2SCAN", "place": "the first atomic layer of Si₀.₅Ge₀.₅", "sort": "in place of Ge", "height_over_the_boundary_A": 0.7, "neighbours": "3 Si at 2.35 to 2.36 Å and 1 Ge at 2.43 Å", "replaces_atom": 81, "counts_as_the_interface": true, "energy_eV": {"r2SCAN": 0.07}, "band_offset_shift_eV": {"r2SCAN": null}}, {"relaxed_in": "r2SCAN", "place": "the interior of Si₀.₅Ge₀.₅", "sort": "in place of Ge", "height_over_the_boundary_A": 13.3, "neighbours": "2 Si at 2.34 Å and 2 Ge at 2.41 Å", "replaces_atom": 117, "counts_as_the_interface": false, "energy_eV": {"r2SCAN": 0.13, "HSE06": 0.11}}, {"relaxed_in": "r2SCAN", "place": "the interior of Si₀.₅Ge₀.₅", "sort": "in place of Si", "height_over_the_boundary_A": 13.3, "neighbours": "2 Si at 2.34 Å and 2 Ge at 2.41 Å", "replaces_atom": 119, "counts_as_the_interface": false, "energy_eV": {"r2SCAN": 0.18}}], "change_in_an_electrons_potential_energy": {"about": "In r²SCAN, with the dopant on that lowest site: the median over the other atoms in slices of 4 Å, against the deep atoms of Si.", "height_over_the_boundary_A": [-26, -22, -18, -14, -10, -6, -2, 2, 6, 11, 14, 18, 22, 26], "eV": [0.06, 0.06, 0.05, 0.03, -0.04, -0.17, -0.21, -0.11, -0.05, -0.01, 0.01, 0.03, 0.04, 0.05]}, "why_null": ["For r²SCAN's shift, HSE06's shift, the lower density's shift and a shift in sites: the doped cell has a partly filled band or bent bands, so that the shift depends on where it's read."], "structures": {"about": "Cartesian positions in Å, both relaxed in r²SCAN. The doped one has the lowest site at the interface, and began from PET-MAD's relaxed structure. Atoms count from 1.", "cell": [[7.6995, 0.0, 0.0], [0.0, 7.6995, 0.0], [0.0, 0.0, 55.3415]], "boundary_z": 27.25, "clean": ["Si 0.008 -0.029 0.707", "Si 3.858 3.821 0.707", "Si 3.843 0.025 0.694", "Si -0.007 3.874 0.694", "Si 1.928 0.006 2.065", "Si 5.778 3.856 2.066", "Si 5.772 -0.008 2.053", "Si 1.922 3.841 2.052", "Si 1.918 1.927 3.427", "Si 5.767 5.777 3.427", "Si 1.932 5.771 3.414", "Si 5.782 1.921 3.414", "Si 3.852 1.925 4.776", "Si 0.003 5.775 4.775", "Si 3.846 5.772 4.788", "Si -0.003 1.922 4.788", "Si 0.001 -0.004 6.144", "Si 3.850 3.846 6.144", "Si 3.849 0.001 6.142", "Si -0.001 3.851 6.142", "Si 1.925 0.000 7.505", "Si 5.775 3.850 7.505", "Si 5.774 -0.003 7.503", "Si 1.924 3.847 7.503", "Si 1.923 1.924 8.866", "Si 5.773 5.774 8.866", "Si 1.926 5.773 8.864", "Si 5.775 1.923 8.864", "Si 3.850 1.924 10.226", "Si 0.000 5.773 10.226", "Si 3.849 5.773 10.227", "Si -0.001 1.924 10.227", "Si -0.001 -0.002 11.588", "Si 3.850 3.848 11.588", "Si 3.849 -0.001 11.588", "Si 0.000 3.849 11.588", "Si 1.924 -0.001 12.949", "Si 5.774 3.849 12.949", "Si 5.774 -0.001 12.949", "Si 1.925 3.848 12.949", "Si 1.925 1.923 14.311", "Si 5.774 5.773 14.311", "Si 1.924 5.774 14.310", "Si 5.774 1.924 14.310", "Si 3.849 1.923 15.672", "Si 0.000 5.773 15.672", "Si 3.849 5.774 15.672", "Si 0.000 1.924 15.672", "Si -0.001 -0.001 17.032", "Si 3.849 3.849 17.032", "Si 3.850 -0.002 17.034", "Si 0.000 3.848 17.034", "Si 1.923 -0.001 18.394", "Si 5.773 3.849 18.393", "Si 5.775 0.000 18.395", "Si 1.925 3.849 18.395", "Si 1.925 1.923 19.755", "Si 5.775 5.773 19.755", "Si 1.924 5.775 19.757", "Si 5.774 1.925 19.757", "Si 3.849 1.922 21.118", "Si -0.001 5.772 21.118", "Si 3.851 5.778 21.116", "Si 0.001 1.928 21.116", "Si -0.003 0.002 22.472", "Si 3.847 3.852 22.472", "Si 3.852 -0.001 22.485", "Si 0.003 3.849 22.485", "Si 1.917 -0.001 23.833", "Si 5.768 3.848 23.833", "Si 5.782 0.004 23.846", "Si 1.932 3.854 23.846", "Si 1.929 1.919 25.195", "Si 5.779 5.769 25.195", "Si 1.922 5.784 25.208", "Si 5.772 1.934 25.208", "Si 3.844 1.901 26.567", "Si -0.007 5.751 26.567", "Si 3.858 5.804 26.553", "Si 0.008 1.955 26.553", "Ge -0.032 0.011 27.934", "Ge 3.818 3.860 27.934", "Si 3.875 -0.005 27.949", "Si 0.025 3.845 27.950", "Ge 1.940 -0.030 29.343", "Ge 5.789 3.819 29.343", "Si 5.756 0.026 29.358", "Si 1.906 3.877 29.358", "Ge 1.954 1.942 30.748", "Ge 5.804 5.792 30.748", "Si 1.897 5.758 30.763", "Si 5.746 1.907 30.763", "Si 3.866 1.905 32.169", "Si 0.016 5.754 32.169", "Ge 3.832 5.799 32.154", "Ge -0.018 1.949 32.154", "Ge -0.024 -0.017 33.567", "Ge 3.826 3.833 33.566", "Si 3.870 0.018 33.569", "Si 0.020 3.867 33.569", "Ge 1.945 -0.023 34.973", "Ge 5.794 3.827 34.972", "Si 5.754 0.022 34.976", "Si 1.905 3.871 34.975", "Ge 1.948 1.946 36.379", "Ge 5.797 5.796 36.379", "Si 1.903 5.756 36.381", "Si 5.753 1.907 36.381", "Si 3.869 1.906 37.788", "Si 0.018 5.756 37.787", "Ge 3.828 5.797 37.785", "Ge -0.021 1.948 37.785", "Ge -0.023 -0.020 39.192", "Ge 3.827 3.830 39.192", "Si 3.869 0.020 39.192", "Si 0.019 3.870 39.192", "Ge 1.945 -0.021 40.598", "Ge 5.796 3.829 40.598", "Si 5.754 0.021 40.598", "Si 1.904 3.871 40.598", "Ge 1.945 1.948 42.004", "Ge 5.796 5.797 42.004", "Si 1.904 5.756 42.004", "Si 5.754 1.906 42.004", "Si 3.869 1.907 43.410", "Si 0.019 5.756 43.410", "Ge 3.827 5.797 43.410", "Ge -0.023 1.947 43.411", "Ge -0.022 -0.021 44.818", "Ge 3.828 3.829 44.817", "Si 3.868 0.021 44.815", "Si 0.018 3.871 44.815", "Ge 1.948 -0.020 46.224", "Ge 5.796 3.830 46.224", "Si 5.752 0.021 46.221", "Si 1.903 3.870 46.221", "Ge 1.945 1.949 47.629", "Ge 5.793 5.799 47.630", "Si 1.904 5.755 47.627", "Si 5.754 1.905 47.627", "Si 3.870 1.909 49.033", "Si 0.019 5.759 49.032", "Ge 3.825 5.792 49.036", "Ge -0.024 1.943 49.036", "Ge -0.018 -0.023 50.448", "Ge 3.832 3.826 50.448", "Si 3.865 0.022 50.433", "Si 0.016 3.872 50.433", "Ge 1.954 -0.016 51.854", "Ge 5.804 3.833 51.854", "Si 5.746 0.018 51.839", "Si 1.897 3.869 51.839", "Ge 1.939 1.957 53.259", "Ge 5.790 5.806 53.259", "Si 1.906 5.749 53.245", "Si 5.756 1.899 53.244", "Si 3.875 1.930 54.652", "Si 0.025 5.780 54.653", "Ge 3.818 5.765 54.668", "Ge -0.032 1.915 54.668"], "doped": ["Si 0.004 -0.015 0.714", "Si 3.854 3.834 0.714", "Si 3.839 0.038 0.700", "Si -0.010 3.888 0.700", "Si 1.925 0.020 2.072", "Si 5.775 3.870 2.072", "Si 5.768 0.005 2.059", "Si 1.919 3.855 2.059", "Si 1.914 1.940 3.434", "Si 5.764 5.790 3.434", "Si 1.929 5.784 3.421", "Si 5.778 1.934 3.420", "Si 3.849 1.938 4.782", "Si -0.001 5.788 4.782", "Si 3.843 5.785 4.795", "Si -0.007 1.936 4.795", "Si -0.003 0.009 6.150", "Si 3.848 3.859 6.151", "Si 3.845 0.015 6.148", "Si -0.005 3.865 6.149", "Si 1.922 0.013 7.511", "Si 5.772 3.862 7.513", "Si 5.771 0.011 7.510", "Si 1.921 3.860 7.510", "Si 1.920 1.937 8.872", "Si 5.770 5.787 8.874", "Si 1.922 5.786 8.870", "Si 5.772 1.936 8.872", "Si 3.846 1.937 10.232", "Si -0.003 5.787 10.232", "Si 3.845 5.787 10.234", "Si -0.004 1.936 10.234", "Si -0.002 0.012 11.596", "Si 3.845 3.862 11.594", "Si 3.844 0.013 11.595", "Si -0.004 3.862 11.594", "Si 1.921 0.013 12.960", "Si 5.770 3.864 12.953", "Si 5.771 0.013 12.954", "Si 1.921 3.863 12.955", "Si 1.921 1.941 14.320", "Si 5.771 5.788 14.314", "Si 1.921 5.785 14.320", "Si 5.771 1.939 14.314", "Si 3.849 1.942 15.679", "Si -0.007 5.787 15.679", "Si 3.850 5.788 15.679", "Si -0.006 1.943 15.679", "Si -0.004 0.016 17.034", "Si 3.856 3.866 17.043", "Si 3.849 0.016 17.036", "Si -0.010 3.865 17.045", "Si 1.921 0.017 18.390", "Si 5.771 3.866 18.424", "Si 5.773 0.017 18.398", "Si 1.924 3.867 18.390", "Si 1.924 1.942 19.747", "Si 5.774 5.810 19.778", "Si 1.923 5.792 19.749", "Si 5.772 1.924 19.781", "Si 3.831 1.943 21.125", "Si 0.014 5.785 21.126", "Si 3.833 5.791 21.123", "Si 0.015 1.948 21.123", "Si -0.008 0.019 22.472", "Si 3.850 3.868 22.471", "Si 3.855 0.016 22.483", "Si -0.003 3.865 22.484", "P 1.918 0.014 23.835", "Si 5.766 3.863 23.835", "Si 5.779 0.020 23.873", "Si 1.931 3.869 23.826", "Si 1.928 1.937 25.201", "Si 5.776 5.779 25.200", "Si 1.923 5.796 25.212", "Si 5.770 1.954 25.213", "Si 3.845 1.898 26.563", "Si -0.011 5.782 26.561", "Si 3.859 5.835 26.549", "Si 0.003 1.952 26.550", "Ge -0.036 0.024 27.948", "Ge 3.793 3.875 27.915", "Si 3.873 0.009 27.961", "Si 0.043 3.860 27.926", "Ge 1.938 -0.016 29.353", "Ge 5.789 3.834 29.315", "Si 5.751 0.040 29.368", "Si 1.899 3.890 29.359", "Ge 1.949 1.959 30.752", "Ge 5.799 5.798 30.744", "Si 1.892 5.769 30.766", "Si 5.743 1.930 30.755", "Si 3.865 1.921 32.166", "Si 0.010 5.765 32.167", "Ge 3.828 5.808 32.154", "Ge -0.026 1.965 32.153", "Ge -0.031 -0.005 33.563", "Ge 3.822 3.844 33.569", "Si 3.868 0.031 33.564", "Si 0.015 3.881 33.570", "Ge 1.941 -0.010 34.969", "Ge 5.791 3.840 34.975", "Si 5.749 0.034 34.974", "Si 1.899 3.883 34.975", "Ge 1.943 1.958 36.378", "Ge 5.792 5.810 36.379", "Si 1.899 5.769 36.379", "Si 5.749 1.918 36.381", "Si 3.864 1.918 37.786", "Si 0.015 5.769 37.786", "Ge 3.823 5.810 37.785", "Ge -0.026 1.959 37.785", "Ge -0.027 -0.008 39.193", "Ge 3.822 3.842 39.192", "Si 3.864 0.033 39.193", "Si 0.015 3.883 39.191", "Ge 1.942 -0.008 40.599", "Ge 5.791 3.842 40.598", "Si 5.749 0.033 40.599", "Si 1.899 3.883 40.599", "Ge 1.940 1.960 42.006", "Ge 5.790 5.810 42.005", "Si 1.899 5.768 42.005", "Si 5.749 1.919 42.005", "Si 3.864 1.919 43.411", "Si 0.014 5.769 43.412", "Ge 3.822 5.809 43.412", "Ge -0.028 1.959 43.412", "Ge -0.027 -0.008 44.820", "Ge 3.823 3.841 44.820", "Si 3.863 0.034 44.817", "Si 0.013 3.884 44.817", "Ge 1.942 -0.007 46.226", "Ge 5.791 3.843 46.226", "Si 5.747 0.033 46.224", "Si 1.898 3.883 46.224", "Ge 1.939 1.962 47.633", "Ge 5.789 5.812 47.633", "Si 1.899 5.767 47.630", "Si 5.749 1.917 47.630", "Si 3.864 1.922 49.037", "Si 0.015 5.771 49.037", "Ge 3.820 5.805 49.040", "Ge -0.030 1.956 49.040", "Ge -0.023 -0.010 50.453", "Ge 3.827 3.840 50.453", "Si 3.861 0.035 50.437", "Si 0.011 3.884 50.437", "Ge 1.950 -0.003 51.859", "Ge 5.800 3.847 51.859", "Si 5.741 0.031 51.844", "Si 1.892 3.881 51.844", "Ge 1.936 1.970 53.265", "Ge 5.786 5.819 53.265", "Si 1.902 5.762 53.250", "Si 5.752 1.912 53.250", "Si 3.871 1.944 54.659", "Si 0.022 5.794 54.659", "Ge 3.814 5.778 54.674", "Ge -0.036 1.928 54.674"]}, "run_times": ["r²SCAN relaxation in our DFT code, 28 runs (160 to 320 atoms): 76 to 307 s each on 16 vCPUs (AMD EPYC).", "search of the dopant's sites with the learned potential PET-MAD (160 atoms): 365 s on 16 vCPUs (Intel Xeon).", "r²SCAN single point in our DFT code, 29 runs (2 to 160 atoms): 4 to 335 s each on 16 vCPUs (AMD EPYC).", "HSE06 single point in our DFT code, 5 runs (160 atoms): 170 to 210 s each on 32 vCPUs (AMD EPYC).", "HSE06 single point in our DFT code, 7 runs (2 to 160 atoms): 7 to 163 s each on 16 vCPUs (AMD EPYC).", "r²SCAN single point in our DFT code, 4 runs (320 atoms): 284 to 446 s each on 32 vCPUs (AMD EPYC).", "r²SCAN band edges of a bulk crystal in our DFT code, 4 runs (2 to 8 atoms): 4 to 14 s each on 16 vCPUs (AMD EPYC).", "HSE06 band edges of a bulk crystal in our DFT code, 2 runs (2 to 8 atoms): 6 to 22 s each on 16 vCPUs (AMD EPYC)."]}